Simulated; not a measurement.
{"formula": "Rb3PdF6", "space_group": "P2_1/c", "property": "refractive index and optical absorption", "method": {"name": "r²SCAN by independent particles, moved to HSE06's gap, without excitons, local fields, phonons or spin–orbit coupling", "program": "dft", "known_error": "We have no test on magnets, and in our tests on 54 other crystals with direct gaps over 1.2 eV, it missed the refractive index measured below the gap by 3% on average."}, "notes": ["The onsets share the error of HSE06's gap. In our one test on a magnet of a 4d or 5d metal HSE06's gap was about 2 eV wider than the measured one, and in 44 magnetic insulators of 3d metals it missed by 0.7 eV on average.", "The remaining notes are on the crystal's structure and ground state.", "r²SCAN can choose the wrong magnetic order, or give one to a crystal that really has none."], "caution": "Some of these results are doubtful; see the notes after them.", "structure": {"cell": {"a": 6.259, "b": 6.222, "c": 11.518, "beta": 122.42}, "sites": [["Rb", "2a", 0, 0, 0], ["Rb", "4e", 0.2566, 0.0095, 0.7501], ["Pd", "2d", 0.5, 0, 0.5], ["F", "4e", 0.2042, 0.1253, 0.4914], ["F", "4e", 0.2952, 0.0042, 0.2741], ["F", "4e", 0.3687, 0.7111, 0.4936]], "relaxed_in": "r²SCAN", "starting_structure": "a calculated one from the Alexandria database"}, "values": {"refractive_index_at_long_wavelengths": 1.53, "electronic_permittivity": 2.35, "refractive_index_at_589_nm": 1.55, "birefringence_at_long_wavelengths": 0.01, "birefringence_at_589_nm": 0.003, "abbe_number": 33, "onset_of_direct_absorption_at_1_per_μm_eV": 3.1, "onset_above_band_gap_eV": 0.11, "onset_of_direct_absorption_at_10_per_μm_eV": 3.51, "direct_absorption_at_589_nm_per_μm": 0, "efficiency_of_an_ideal_solar_cell_0.5_μm_thick_by_direct_absorption_percent": 1.1}, "ground_state": {"method": "r²SCAN", "program": "dft", "energy_above_hull_meV_per_atom": 14, "magnetic_order": "antiferromagnetic"}, "notes_on_the_results": {"notes": ["Every transition is moved up by 1.77 eV, which makes the least direct gap 3.03 eV, as in HSE06. The band gap in HSE06 is 2.99 eV, and without phonons nothing is absorbed between the two.", "The transition across r²SCAN's least direct gap is forbidden or nearly so: its Kane energy 2|p|²/m is under 0.01 eV. No transition at that point up to 3.0 eV higher has a mean Kane energy of 1 eV.", "Some polarisation reaches 1 per μm at 3.09 eV, and each has done so by 3.47 eV. But they don't all reach it at once until 5.99 eV.", "Up to 10 eV, the mean ε₂, smoothed by 0.1 eV, has 5 peaks, of which the lowest in energy and the most prominent are 0.26 at 3.5 eV, 3.5 at 6.1 eV, 3.3 at 7.5 eV and 3.0 at 7.9 eV.", "Sunlight (AM1.5G) offers 1.9 mA/cm² above the band gap of 2.99 eV, of which a film 500 nm thick on a mirror, with no reflection at its front, absorbs 0.4. With only the radiative loss of a perfect absorber with that gap, a film's efficiency would be 1.1%. That is as uncertain as the absorption near the edge.", "The shift exceeds the gap that it corrects, so the strength of the absorption near the edge is uncertain. Where that absorption is strong, the index is uncertain too, even at long wavelengths. In a magnet one shift for all transitions is crude, and those within an ion's own shell, which colour many such crystals, are missing.", "The remaining notes are on the crystal's structure and ground state.", "Without a U, the gap in r²SCAN of a compound with moments on an open d shell can be several times too narrow."]}, "run_times": {"this_property": ["HSE06 single point with band energies (40 atoms, 12 k-points, bands at 8 k-points, spin-polarised): 2.6 min on 32 vCPUs (Intel Xeon).", "r²SCAN single point with independent-particle optics (40 atoms, 48 k-points, 12-point k-mesh for the optics, 341 bands, k·p interpolation between the k-points, spin-polarised): 2.7 min on 16 vCPUs (Intel Xeon).", "r²SCAN single point with independent-particle optics (40 atoms, 48 k-points, 1 k-point for the optics, 75 empty bands, spin-polarised): 1.8 min on 16 vCPUs (Intel Xeon).", "Together these used 2.6 vCPU-hours."]}}